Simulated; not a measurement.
{"formula": "CdInPuCl6", "space_group": "P-31c", "property": "magnetic ground state among collinear orders", "method": {"name": "r²SCAN+rVV10", "program": "dft", "known_error": "On compounds of Ce, Yb and the actinides in our tests, it told rightly whether a magnet has a net moment or is an antiferromagnet in 29 of 41, and gave moments to 30 of 43 that have no magnetic order."}, "notes": ["The moments are spins alone, and a site's is that within a sphere whose radius is about 0.4 of its atom's shortest bond.", "The values with spin–orbit coupling rest on a further run, with no atom moved and the spins started along c. All the others leave it out. A small change in an actinide's spin doesn't show that the coupling matters little.", "A partly filled 5f shell has several states in r²SCAN, and a calculation can end in one that is up to 0.1 eV per atom above the lowest, with another gap and another ranking of the magnetic orders.", "The moments on plutonium are the spins alone, without the orbital moment, which opposes the spin and is usually as large or larger. The real moments on plutonium, and their order, may be quite different, or they may vanish. With five 5f electrons plutonium's real moment is about 1 μB at most, and with six it is zero, so a larger spin here doesn't mean a larger real moment.", "r²SCAN puts the filled 5f levels of plutonium too high and the empty ones too low, so the real gap may be much wider than r²SCAN's, as it was by 1.5 to 2 eV in our tests of three dioxides.", "With spin–orbit coupling a gap in r²SCAN+rVV10 is usually too narrow, so it needn't be nearer the real one than the gap without."], "caution": "Some of these results are doubtful; see the notes after them.", "structure": {"cell": {"a": 6.992, "c": 13.058}, "sites": [["Cd", "2c", "1/3", "2/3", 0.25], ["In", "2b", 0, 0, 0], ["Pu", "2d", "2/3", "1/3", 0.25], ["Cl", "12i", 0.0104, 0.3756, 0.1338]], "relaxed_in": "r²SCAN+rVV10", "starting_structure": "a calculated one from the Alexandria database"}, "values": {"magnetic_order": "ferromagnetic", "kind_of_order_is_decided_in_this_method": false, "net_moment_μB_per_formula_unit": 5.0, "magnetisation_T": 0.21, "site_moments_μB": {"Pu": 4.71}, "with_spin_orbit": {"sizes_of_spin_moments_μB": {"Pu": 4.55}, "net_spin_moment_μB_per_formula_unit": 4.86}, "without_it_on_the_same_k_points": {"sizes_of_spin_moments_μB": {"Pu": 4.71}, "net_spin_moment_μB_per_formula_unit": 5.0}, "list_of_orders_from_another_structure_or_filling": [{"order": "parallel spins", "energy_meV_per_magnetic_atom": 0}, {"order": "spins opposed in none of the Pu–Pu pairs at 6.99 Å and all at 7.66 Å", "energy_meV_per_magnetic_atom": 0.1}, {"order": "spins opposed in 2/3 of the Pu–Pu pairs at 6.99 Å and none at 7.66 Å", "energy_meV_per_magnetic_atom": 0.3}, {"order": "spins opposed in 2/3 of the Pu–Pu pairs at 6.99 Å and all at 7.66 Å", "energy_meV_per_magnetic_atom": 0.5}]}, "ground_state": {"method": "r²SCAN+rVV10", "program": "dft", "energy_above_hull_meV_per_atom": 67}, "notes_on_the_results": {"notes": ["By their coarse meshes of k-points, the list's energies can be several meV off.", "The runs in the list of orders had another structure, spin state or filling of the orbitals than the ground state, so their energies don't measure the coupling of its spins.", "The lowest orders that were compared lie within 1 meV per magnetic atom of each other, so in this method the crystal would order only below about 10 K, if at all, unless other pairs of spins couple more strongly.", "The magnetic order is undecided, since the lowest states are too close to rank with confidence. One of them has opposed spins and no net moment, and the values are for another.", "This is the lowest state found from 14 collinear starts. The list's distances and energies, per Pu, are from rougher runs with fewer k-points, on one structure close to the final one. With the two compared states relaxed and with the full k-points, the best other state lies 0.1 meV per Pu higher.", "Parallel spins gain 282 meV per Pu on leaving the crystal's symmetry, under which the electrons share a degenerate level's orbitals equally. That comes from filling some of those orbitals rather than others, together with the distortion, and mostly from the filling if the atoms hardly move.", "Spin–orbit coupling, which the search of orders leaves out, splits an f shell's levels by itself, so the real crystal may gain nothing by distorting.", "A distortion to a lower symmetry strains the crystal by up to 0.4% and shifts atoms by up to 0.03 Å, which is averaged out in the structure that is given."]}}